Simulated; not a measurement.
{"material": "amorphous SiO₂/largely crystalline HfO₂ with an oxide layer of U, at 3.6×10¹⁴ cations/cm²", "family": "thinner and thicker dipole layers between amorphous silica and largely crystalline hafnia", "design": {"dopant": "U", "codopant": null, "share": 50, "cations": 4}, "added_cations_1e14_per_cm2": {"U": 3.63}, "method": "Learned potentials made this structure. NEP89 quenched the two films, and PET-MAD relaxed them, and then, with every mass set to 25 u, melted the middle of the stack at 5000 K, held it at 3200 K for 4.5 ps, cooled it to 1400 K in 9 ps and then to 100 K, and relaxed it. r²SCAN at 500 eV (PAW, Γ point, dipole correction) then relaxed it for up to 12 steps, towards 0.12 eV/Å. Atoms tagged 0 stayed where the potentials put them, and those tagged 2 moved as one body. The undoped stacks' and crystalline oxides' values were calculated beforehand in the DFT code, with the same PAW files. A threshold shift is the vacuum step of a blank, which is the same stack with a layer of HfO₂, less this stack's. The blank's layer has as many cations as this one. What HSE06 adds to the blank is taken from a blank with eight. No cell was tested for whether bonds still join the silica to the hafnia.", "check_against_measurements": "At this dose the method failed its check. With La, Al and Y, mean shifts from the blank were 0.165 V off, where predicting no shift gives 0.166, though the three came out in the measured order. From the stack with no layer, which wasn't the check's zero, they were 0.05 V off. The measured values were interpolated or scaled from other doses, and the other elements and quantities are unchecked at this one. No measured shift was compared for U.", "limits": "There is no silicon channel, gate metal or fixed charge, and the layer was put at the interface by hand. The potentials have no explicit long-range electrostatics. PET-MAD's energies favour large dipoles more than r²SCAN's do, so it probably exaggerates differences between layers. The slab's free faces can set its gap. The melt's height is fixed by an assumed volume for each oxide, which the added thickness mostly repeats.", "note": "This is one small glass. Its step scatters from glass to glass by 0.6 to 1.2 V, depending on the layer, so only the mean of many is a prediction. A state's shares are as the DFT code divides it among the atoms, and another division would give other shares.", "zero_of_the_shifts": "The blank only adds HfO₂ to HfO₂, which should shift nothing, yet its vacuum step lies 0.21 ± 0.05 V from that of the stack with no layer, for an unknown cause. So the zero of these shifts is unsure by about that much, and those from the blank were mostly more negative than the measured ones.", "threshold_shift_of_all_cells_V": {"mean": -0.295, "standard_error": 0.068, "cells": 122, "mean_from_the_stack_with_no_layer": -0.094}, "r2SCAN": {"vacuum_step_hafnia_less_silica_eV": -1.794, "slab_gap_eV": 1.548, "highest_filled_state_shares": {"O": 0.95, "Si": 0.02, "Hf": 0.01, "U": 0.03}, "lowest_empty_state_shares": {"O": 0.09, "Si": 0.0, "Hf": 0.0, "U": 0.91}, "threshold_shift_V": -0.197, "largest_force_left_eV_per_angstrom": 0.077, "dopants": {"U": {"effective_coordination_number": 4.59, "oxygen_bond_angstrom": 2.04, "share_of_its_oxygens_on_Si": 0.33, "share_of_its_oxygens_on_Hf": 0.67}}, "Si_O_Si_bridges": 41, "oxygens_on_one_Si": 14, "O_O_bonds": 0}, "structure_from_the_learned_potentials": {"cell_angstrom": [10.5, 10.5, 29.0], "elements": "O O O Si O O O Si Si Si O O O O Si O O O O O O O O O O Si Si O O O Si Si O Si O O Si O O O Si Si Si O Si O O Si O O O O O O O O Si O Si O O Si Si O Si O Si Si O Si O O O Hf O O Hf O O Hf O O O Hf O O Hf Hf Hf O O Hf Hf O O O Hf Hf O O O O O O O Hf O Hf Hf Hf O O O O O O O Hf O O Hf O O Hf O Hf O O O Hf Hf O Hf O O O O O O O O Hf Hf O O O O U O O O O U U O O O U O O", "tags": "1001110110101101100000101001101011100010000010100111001000101100001101112212211111121222211122112122221221111212122211112211211111112121122221211111111111111111", "positions_angstrom": [[3.689, 5.291, 15.834], [8.244, 7.063, 5.299], [1.873, 1.411, 7.118], [8.614, 4.329, 12.999], [10.312, 10.402, 14.272], [2.327, 6.23, 10.276], [1.326, 9.439, 7.387], [7.38, 7.423, 10.438], [9.736, 2.529, 9.762], [7.905, 9.722, 8.594], [9.586, 5.537, 12.642], [9.821, 8.393, 6.577], [5.767, 6.707, 13.886], [7.154, 9.006, 9.884], [4.308, 3.884, 6.507], [0.57, 1.88, 10.478], [6.066, 7.024, 11.3], [9.495, 9.501, 8.924], [7.973, 9.884, 5.383], [5.726, 4.216, 5.784], [7.394, 2.097, 5.651], [3.8, 10.243, 7.612], [1.169, 0.982, 17.902], [7.485, 3.846, 7.7], [7.565, 6.134, 9.397], [7.238, 3.66, 6.088], [0.405, 1.994, 6.867], [2.083, 4.952, 12.611], [3.6, 7.112, 12.33], [1.698, 5.361, 7.854], [3.486, 9.59, 15.202], [2.68, 9.256, 8.235], [3.358, 3.843, 10.516], [1.684, 0.662, 10.762], [9.368, 4.139, 9.575], [7.784, 0.582, 7.713], [1.443, 4.853, 6.323], [3.001, 4.612, 5.813], [0.867, 7.307, 12.181], [8.394, 4.509, 5.309], [8.338, 4.94, 8.558], [3.43, 1.327, 7.508], [1.965, 6.646, 8.793], [0.536, 7.417, 8.85], [7.052, 2.659, 11.24], [4.382, 4.26, 8.111], [9.44, 2.955, 12.998], [0.031, 8.687, 7.98], [7.431, 8.528, 7.556], [2.219, 10.048, 9.655], [2.921, 1.421, 11.509], [5.857, 3.013, 10.161], [0.649, 3.451, 6.231], [0.347, 5.81, 5.52], [6.56, 1.715, 12.459], [4.195, 2.248, 6.42], [9.213, 5.822, 5.835], [9.158, 5.789, 7.462], [5.088, 6.418, 12.463], [9.852, 1.128, 5.987], [9.388, 7.872, 13.858], [2.197, 6.42, 11.884], [8.248, 0.815, 6.16], [3.086, 7.684, 8.174], [8.273, 8.459, 6.14], [10.147, 2.132, 8.263], [1.228, 0.142, 13.457], [4.426, 3.304, 9.444], [3.798, 1.894, 8.98], [9.771, 7.129, 12.479], [0.953, 10.27, 11.907], [4.82, 10.469, 14.991], [9.219, 1.104, 21.425], [5.296, 9.94, 22.126], [8.119, 1.03, 15.137], [4.022, 2.798, 23.324], [5.495, 6.261, 21.813], [0.002, 9.64, 19.443], [8.794, 4.102, 18.124], [2.246, 4.2, 19.69], [9.962, 8.986, 16.538], [3.39, 5.322, 18.338], [7.471, 4.114, 11.872], [2.915, 7.823, 23.07], [7.107, 9.504, 14.137], [1.127, 4.474, 21.631], [5.389, 2.728, 21.783], [7.849, 1.061, 22.962], [0.458, 6.47, 21.613], [2.443, 9.76, 13.98], [8.057, 6.444, 18.383], [6.992, 0.427, 18.938], [2.675, 4.477, 22.933], [3.476, 9.778, 23.519], [8.94, 4.063, 21.045], [7.377, 6.708, 20.787], [0.057, 2.672, 21.89], [9.902, 1.914, 14.561], [6.094, 8.209, 22.615], [6.944, 6.048, 23.311], [3.881, 4.381, 21.288], [6.41, 4.446, 21.406], [3.755, 8.021, 15.308], [8.809, 9.582, 22.924], [1.221, 8.418, 22.161], [6.636, 7.825, 18.853], [3.422, 2.676, 19.147], [3.258, 0.852, 18.181], [7.663, 4.846, 19.622], [8.07, 7.682, 22.485], [5.29, 1.064, 18.204], [9.218, 2.731, 23.443], [1.903, 6.348, 20.153], [1.544, 2.807, 23.496], [1.646, 6.232, 23.374], [1.199, 0.815, 21.955], [1.894, 7.451, 17.652], [5.167, 6.729, 15.75], [1.351, 1.744, 13.773], [3.5, 2.381, 16.638], [10.306, 9.911, 21.362], [3.949, 7.851, 21.412], [0.688, 2.752, 19.944], [1.943, 5.651, 16.812], [6.233, 0.118, 23.701], [10.242, 2.498, 18.126], [9.565, 7.908, 21.072], [8.62, 1.452, 18.607], [7.476, 7.268, 15.904], [3.443, 7.404, 19.203], [6.182, 1.237, 14.39], [6.074, 2.584, 15.951], [7.981, 4.374, 22.809], [4.341, 2.44, 13.866], [6.512, 0.999, 21.397], [5.013, 7.722, 17.67], [6.159, 3.637, 18.962], [6.743, 2.813, 23.292], [9.374, 6.107, 22.821], [3.899, 1.001, 21.448], [4.1, 6.089, 23.332], [1.054, 9.386, 17.847], [2.774, 1.197, 23.094], [2.891, 9.47, 19.065], [8.332, 1.974, 10.421], [7.365, 9.427, 17.743], [4.799, 4.804, 12.453], [3.354, 3.267, 12.494], [10.338, 5.887, 16.184], [10.176, 2.921, 16.169], [8.094, 4.548, 14.541], [6.329, 5.129, 16.713], [8.519, 9.204, 15.265], [4.919, 3.453, 17.322], [1.134, 4.262, 17.972], [6.282, 9.366, 20.158], [2.736, 10.101, 16.564], [8.429, 5.456, 16.403], [5.222, 6.523, 19.779], [8.758, 7.57, 11.293]]}, "structure_after_r2SCAN": {"cell_angstrom": [10.5, 10.5, 29.0], "elements": "O O O Si O O O Si Si Si O O O O Si O O O O O O O O O O Si Si O O O Si Si O Si O O Si O O O Si Si Si O Si O O Si O O O O O O O O Si O Si O O Si Si O Si O Si Si O Si O O O Hf O O Hf O O Hf O O O Hf O O Hf Hf Hf O O Hf Hf O O O Hf Hf O O O O O O O Hf O Hf Hf Hf O O O O O O O Hf O O Hf O O Hf O Hf O O O Hf Hf O Hf O O O O O O O O Hf Hf O O O O U O O O O U U O O O U O O", "tags": "1001110110101101100000101001101011100010000010100111001000101100001101112212211111121222211122112122221221111212122211112211211111112121122221211111111111111111", "positions_angstrom": [[3.808, 5.356, 15.823], [8.244, 7.063, 5.299], [1.873, 1.411, 7.118], [8.662, 4.36, 12.968], [10.523, 10.518, 14.365], [2.348, 6.196, 10.26], [1.326, 9.439, 7.387], [7.364, 7.428, 10.424], [9.788, 2.559, 9.753], [7.905, 9.722, 8.594], [9.579, 5.613, 12.629], [9.821, 8.393, 6.577], [5.794, 6.81, 13.872], [7.132, 9.011, 9.878], [4.308, 3.884, 6.507], [0.644, 1.933, 10.46], [6.055, 6.984, 11.286], [9.495, 9.501, 8.924], [7.973, 9.884, 5.383], [5.726, 4.216, 5.784], [7.394, 2.097, 5.651], [3.8, 10.243, 7.612], [1.292, 1.099, 17.865], [7.485, 3.846, 7.7], [7.569, 6.132, 9.404], [7.238, 3.66, 6.088], [0.405, 1.994, 6.867], [2.053, 4.96, 12.595], [3.598, 7.103, 12.329], [1.698, 5.361, 7.854], [3.616, 9.65, 15.209], [2.68, 9.256, 8.235], [3.506, 3.861, 10.575], [1.732, 0.7, 10.748], [9.387, 4.158, 9.575], [7.784, 0.582, 7.713], [1.443, 4.853, 6.323], [3.001, 4.612, 5.813], [0.889, 7.34, 12.107], [8.394, 4.509, 5.309], [8.338, 4.94, 8.558], [3.43, 1.327, 7.508], [1.965, 6.646, 8.793], [0.536, 7.417, 8.85], [7.122, 2.636, 11.21], [4.382, 4.26, 8.111], [9.553, 3.023, 12.944], [0.031, 8.687, 7.98], [7.431, 8.528, 7.556], [2.229, 10.058, 9.665], [2.978, 1.462, 11.506], [5.93, 2.963, 10.122], [0.649, 3.451, 6.231], [0.347, 5.81, 5.52], [6.71, 1.652, 12.423], [4.195, 2.248, 6.42], [9.213, 5.822, 5.835], [9.158, 5.789, 7.462], [5.092, 6.429, 12.48], [9.852, 1.128, 5.987], [9.51, 7.998, 13.803], [2.203, 6.426, 11.849], [8.248, 0.815, 6.16], [3.086, 7.684, 8.174], [8.273, 8.459, 6.14], [10.147, 2.132, 8.263], [1.388, 0.261, 13.468], [4.484, 3.285, 9.432], [3.798, 1.894, 8.98], [9.797, 7.19, 12.422], [1.02, 10.361, 11.949], [5.017, 10.438, 15.055], [9.342, 1.232, 21.396], [5.418, 10.068, 22.097], [8.254, 1.085, 15.095], [4.144, 2.926, 23.294], [5.617, 6.389, 21.784], [0.151, 9.761, 19.413], [8.931, 4.246, 18.096], [2.374, 4.331, 19.663], [10.075, 9.062, 16.535], [3.496, 5.465, 18.306], [7.498, 4.095, 11.873], [3.037, 7.952, 23.04], [7.276, 9.551, 14.07], [1.25, 4.602, 21.601], [5.511, 2.856, 21.754], [7.971, 1.189, 22.932], [0.58, 6.598, 21.584], [2.659, 9.933, 13.936], [8.146, 6.547, 18.325], [7.115, 0.559, 18.896], [2.797, 4.605, 22.903], [3.598, 9.906, 23.489], [9.066, 4.208, 21.006], [7.508, 6.832, 20.739], [0.179, 2.8, 21.861], [10.01, 2.028, 14.54], [6.217, 8.337, 22.586], [7.066, 6.176, 23.281], [4.004, 4.509, 21.258], [6.532, 4.574, 21.377], [3.759, 8.056, 15.318], [8.931, 9.71, 22.894], [1.343, 8.547, 22.131], [6.764, 7.956, 18.832], [3.559, 2.803, 19.084], [3.365, 0.95, 18.177], [7.771, 4.976, 19.608], [8.192, 7.811, 22.455], [5.401, 1.186, 18.152], [9.34, 2.859, 23.414], [2.042, 6.47, 20.141], [1.666, 2.935, 23.466], [1.768, 6.36, 23.345], [1.321, 0.943, 21.926], [1.988, 7.571, 17.654], [5.245, 6.828, 15.745], [1.489, 1.887, 13.738], [3.621, 2.505, 16.581], [10.429, 10.039, 21.332], [4.071, 7.979, 21.382], [0.821, 2.879, 19.911], [2.054, 5.783, 16.793], [6.355, 0.246, 23.672], [10.381, 2.619, 18.1], [9.685, 8.044, 21.042], [8.754, 1.574, 18.561], [7.622, 7.329, 15.85], [3.565, 7.529, 19.186], [6.286, 1.254, 14.348], [6.166, 2.635, 15.885], [8.104, 4.502, 22.779], [4.504, 2.352, 13.716], [6.634, 1.128, 21.367], [5.148, 7.838, 17.629], [6.304, 3.714, 18.914], [6.865, 2.941, 23.262], [9.496, 6.235, 22.791], [4.021, 1.13, 21.418], [4.222, 6.217, 23.303], [1.157, 9.495, 17.804], [2.897, 1.325, 23.065], [3.026, 9.596, 19.041], [8.407, 1.97, 10.412], [7.491, 9.551, 17.713], [4.791, 4.808, 12.595], [3.324, 3.283, 12.544], [10.439, 5.986, 16.142], [10.28, 3.039, 16.131], [8.177, 4.563, 14.525], [6.444, 5.194, 16.65], [8.672, 9.296, 15.221], [5.043, 3.536, 17.28], [1.259, 4.385, 17.941], [6.419, 9.502, 20.124], [2.859, 10.208, 16.541], [8.538, 5.528, 16.376], [5.356, 6.641, 19.738], [8.74, 7.622, 11.283]]}, "run_times": ["melt and quench of 2 cells with the learned potential PET-MAD, 64 runs (160 atoms): 1,976 to 4,891 s each on 4 vCPUs (AMD EPYC, Intel Xeon).", "r²SCAN relaxation, 128 runs (160 atoms): 357 to 4,882 s each on 16 vCPUs (AMD EPYC, Intel Xeon).", "HSE06 single point, 4 runs (160 atoms): 571 to 777 s each on 16 vCPUs (AMD EPYC)."]}